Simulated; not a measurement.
{"formula": "La2Pd3InSn4", "space_group": "P-4m2", "property": "Bader charges", "method": {"name": "r²SCAN, with Bader's analysis of the density", "program": "our DFT code", "known_error": "In our tests on over 100 crystals, our DFT code's and VASP's mean charges of an element differed by 0.01 e in the median, and by about 0.3 e at most, in perchlorates, where our DFT code's match a calculation with all the electrons."}, "notes": ["Sites are numbered by element in the order of the structure's list, and are given only where an element's atoms differ by 0.05 e or more.", "A Bader charge is not an oxidation state: in a salt it's usually smaller, and in an alloy it also counts how the atoms share the space.", "Our own script averages the atoms' charges, and gives any maximum of the density on a bond between two like atoms of a non-metal or metalloid to those atoms.", "Electrons between the atoms, as in an electride, count as an atom's unless the density has a maximum there.", "The values leave out spin–orbit coupling."], "structure": {"cell": {"a": 4.539, "c": 11.472}, "sites": [["La", "2g", 0, 0.5, 0.2583], ["Pd", "1a", 0, 0, 0], ["Pd", "2g", 0, 0.5, 0.6266], ["In", "1b", 0.5, 0.5, 0], ["Sn", "1c", 0.5, 0.5, 0.5], ["Sn", "1d", 0, 0, 0.5], ["Sn", "2g", 0, 0.5, 0.8532]], "relaxed_in": "r²SCAN", "starting_structure": "a calculated one from the Alexandria database"}, "values": {"mean_charges_e": {"La": 1.56, "Pd": -0.96, "In": 0.09, "Sn": -0.08}, "charges_of_unlike_sites_e": {"Pd1": -0.77, "Pd2": -1.05, "Sn1": 0.14, "Sn2": 0.14, "Sn3": -0.31}, "mean_basin_volumes_Å3": {"La": 24.1, "Pd": 23.2, "In": 22.7, "Sn": 24.0}}, "ground_state": {"method": "r²SCAN", "program": "our DFT code", "energy_above_hull_meV_per_atom": 27, "magnetic_order": "none"}, "run_times": {"this_property": ["Our DFT code, r²SCAN single point with Bader charges (10 atoms, 384 k-points): 34 s on 4 vCPUs (AMD EPYC)."]}}